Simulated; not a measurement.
{"formula": "Y2CoNiSn4", "space_group": "Pm", "property": "magnetic ground state among collinear orders", "method": {"name": "r²SCAN", "program": "dft", "known_error": "On metals of V to Ni other than oxides and halides in our tests, it told rightly whether a magnet has a net moment or is an antiferromagnet in 82 of 96, made strong magnets' net moments 14% too large on average, and gave moments to 13 of 22 that have no magnetic order. Its competing phases and elements may have used any of our builds. Put on one zero, their energies agreed within 0.13 meV per atom in nine of ten, but about one magnetic run in fifty ended in another state."}, "notes": ["The moments are spins alone, and a site's is that within a sphere whose radius is about 0.4 of its atom's shortest bond.", "A label such as Y1 counts that element's sites, in the structure's order.", "The values with spin–orbit coupling rest on a further run, with no atom moved and the spins started along c. All the others leave it out.", "r²SCAN puts the magnetic metals Cr, Fe and Co too low in energy beside many of their compounds, so one that has been made can seem unstable, most of all where that element is among its competing phases.", "Plain r²SCAN's moments in the antiferromagnetic metals that we tested were about right where the measured ones are large, but 1 to 2 μB too high where those are about 2 μB or less. Plain r²SCAN also gives moments, small or large, to many metals that have no magnetic order."], "caution": "Some of these results are doubtful; see the notes after them.", "structure": {"cell": {"a": 4.401, "b": 4.35, "c": 9.321, "beta": 98.92}, "sites": [["Y", "1a", 0, 0, 0], ["Y", "1b", 0.3548, 0.5, 0.4653], ["Co", "1a", 0.8647, 0, 0.5835], ["Ni", "1b", 0.4816, 0.5, 0.8829], ["Sn", "1a", 0.4192, 0, 0.7344], ["Sn", "1a", 0.8297, 0, 0.3165], ["Sn", "1b", 0.5195, 0.5, 0.1478], ["Sn", "1b", 0.9297, 0.5, 0.735]], "relaxed_in": "r²SCAN", "starting_structure": "a calculated one from the Open Quantum Materials Database"}, "values": {"magnetic_order": "antiferromagnetic", "kind_of_order_is_decided_in_this_method": true, "net_moment_μB_per_formula_unit": 0.0, "site_moments_μB": {"Y1": [0.04, -0.04], "Co": [1.2, -1.2]}, "with_spin_orbit": {"sizes_of_spin_moments_μB": {"Co": 1.2}}, "without_it_on_the_same_k_points": {"sizes_of_spin_moments_μB": {"Co": 1.21}}, "list_of_orders": [{"order": "the ground state's order (spins opposed in all of the Co–Co pairs at 4.35 Å, all at 4.40 Å and none at 9.32 Å)", "energy_meV_per_magnetic_atom": -84}, {"order": "spins opposed in all of the Co–Co pairs at 4.35 Å, all at 4.40 Å and all at 9.32 Å", "energy_meV_per_magnetic_atom": -80}, {"order": "spins opposed in all of the Co–Co pairs at 4.35 Å, none at 4.40 Å and none at 9.32 Å (0.8 μB on Co)", "energy_meV_per_magnetic_atom": -16.2}, {"order": "spins opposed in none of the Co–Co pairs at 4.35 Å, all at 4.40 Å and none at 9.32 Å (0.7 μB on Co)", "energy_meV_per_magnetic_atom": -7.3}, {"order": "no moments", "energy_meV_per_magnetic_atom": 0}]}, "ground_state": {"method": "r²SCAN", "program": "dft", "energy_above_hull_meV_per_atom": 72}, "notes_on_the_results": {"notes": ["By their coarse meshes of k-points, the list's energies can be several meV off.", "The crystal's relaxation began in space group Amm2 with 8 atoms in the primitive cell, and didn't keep that symmetry.", "Spins are opposed in all of the Co–Co pairs at 4.35 Å and in all at 4.40 Å. The spins form alternating (110) layers, 3.1 Å apart. Only some starts reach its moments, and DFT often gives such a metal moments that the real one lacks, so this one's may not be real.", "This is the lowest state found from 20 collinear starts. The list's distances and energies, per Co, are from rougher runs with fewer k-points, on one structure close to the final one. With the two compared states relaxed and with the full k-points, this state lies 52 meV per Co below the state without moments.", "The state without moments gains 82 meV per Co by a distortion that changes the crystal's symmetry, to which an opposed order led, and the comparison allows for that."]}}